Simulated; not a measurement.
{"formula": "EuS", "space_group": "Fm-3m", "property": "relaxed structure and ground state", "method": {"name": "optB86b-vdW", "program": "VASP 6.6.1", "in_general": "The crystal is relaxed with density functional theory in VASP, a plane-wave PAW code, using optB86b-vdW, a nonlocal van der Waals functional, with spin. DFT starts from a learned potential's guess (PET-MAD or PET-OMat) where that lies near the starting structure, and from the starting structure too where the guess goes far. A few collinear magnetic orders are tried wherever a moment survives, and the relaxation keeps the starting symmetry unless such an order lowers it. All this is at 0 K, for perfectly ordered crystals, without zero-point energy, spin–orbit coupling or a Hubbard U. VASP gives the energies, forces and stresses, and our own optimiser moves the atoms and the cell, with the stress corrected for the finite cutoff.", "caveats": ["The ground state's runs didn't search the filling of the open d or f shell, so a state of lower energy, perhaps with a gap, may have been missed."]}, "caution": "Some of these results are doubtful; see the notes after them.", "structure": {"cell": {"a": 5.787}, "sites": [["Eu", "4a", 0, 0, 0], ["S", "4b", 0.5, 0.5, 0.5]], "relaxed_in": "optB86b-vdW", "starting_structure": "a measured one from the Crystallography Open Database", "before_relaxation": {"space_group": "Fm-3m", "cell": {"a": 5.969}, "sites": [["Eu", "4a", 0, 0, 0], ["S", "4b", 0.5, 0.5, 0.5]]}}, "values": {"volume_Å3_per_atom": 24.23, "density_g_per_cm3": 6.31, "formation_energy_eV_per_atom": -2.312, "band_gap_eV": 0.0, "magnetic_order": "ferromagnetic", "net_spin_moment_μB_per_formula_unit": 6.95, "largest_atomic_spin_moment_μB": 6.69}, "measured": ["Measured at an unlisted temperature: a = 5.969 Å (Nowacki, Zeitschrift für Kristallographie, 1938; COD 8104348). Cells that old were often given in kX units, and so may be 0.2% too short. The relaxed volume is 8.9% smaller."], "notes_on_the_results": {"notes": ["Relaxed EuS: space group Fm-3m, 2 atoms in the primitive cell, 24.23 Å³ per atom, 6.31 g/cm³", "Neighbours: Eu has 6 S at 2.89 Å [EuS₆ octahedron]. S has 6 Eu at 2.89 Å.", "Formation energy: −2.312 eV per atom, from bcc Eu (space group Im-3m, antiferromagnetic in optB86b-vdW) and orthorhombic S₈ (space group Fddd).", "Magnetism: ferromagnetic, with a net moment of 6.95 μB per formula unit (μ₀M = 1.670 T). The pairs that S bridges at over 140° are Eu–S–Eu at 5.79 Å (180°). The moments within atomic spheres, whose radii are about 0.4 of each atom's shortest bond and so grow with it, are Eu 6.69, S −0.06 μB.", "This is the lowest state found from five collinear starts. On the structure relaxed from parallel spins, rougher runs with fewer k-points give the states these energies in meV per Eu, by the share of Eu–Eu pairs that are opposed: parallel, 0; 1/3 at 4.09 Å and 1/3 at 5.79 Å, +15.0; 2/3 at 4.09 Å and none at 5.79 Å, +24; half at 4.09 Å and all at 5.79 Å, +32. With each relaxed and with the full k-points, the best other state of short period lies 24 meV per Eu higher. An order that turns over less often, as with two layers up and two down, or unevenly, as with one spin in four, lies closer to parallel spins, at +14.8 meV per Eu with the full k-points, but isn't counted as the best other state. The list leaves out further states, from +33 up.", "Band gap (optB86b-vdW): none, as the valence and conduction bands overlap, by at least 0.51 eV. The density of states at the Fermi level, averaged over about 0.1 eV, is 0.58 per eV per atom. Its spin polarisation is 80%, in favour of the majority spin. But optB86b-vdW puts europium's filled 4f states too high, which often closes a gap, and makes what is said of the two spins unreliable. The electrons here nearly fill whole bands, so the real crystal may well be a semiconductor."], "on_the_method": {"caveats": ["The density of states at the Fermi level, averaged over about 0.1 eV, is 0.58 per eV per atom. Its spin polarisation is 80%, in favour of the majority spin. But optB86b-vdW puts europium's filled 4f states too high, which often closes a gap, and makes what is said of the two spins unreliable."]}}, "run_times": {"this_calculation": ["VASP, optB86b-vdW single point, 8 runs (spin-polarised): from 15 s (2 atoms, 5×5×5 k-mesh, light settings) to 6.6 min (8 atoms, 864 k-points) on 16 vCPUs, summing to 14 min.", "The learned potential PET-OMat, finite-difference Hessian to precondition DFT's relaxation, 5 runs: from 6 s to 10 s (both of those: 2 atoms) on 4 vCPUs (AMD EPYC), summing to 40 s.", "VASP, optB86b-vdW relaxation, 5 runs (spin-polarised, 3 steps): from 90 s (2 atoms, 1,024 k-points) to 14 min (8 atoms, 864 k-points) on 16 vCPUs, summing to 25 min.", "VASP, optB86b-vdW single point with band energies (2 atoms, 3,456 k-points, bands at 96 k-points, spin-polarised): 62 s on 16 vCPUs (AMD EPYC).", "Together these used 11 vCPU-hours."]}}